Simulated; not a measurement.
{"fragment": "Ru(Me-amd)(CO)", "formula": "RuC5H9N2O", "abbreviations": {"Me-amd": "N,N'-dimethylacetamidinate, C4H9N2"}, "face": "Ru(10-15)", "about": "Part of a network of reactions for the thermal atomic layer deposition of Ru on itself. The slab was cut from the crystal at rev-vdW-DF2's lattice (a = 2.711, c = 4.276 Å), and is 7.2 Å thick, with its lowest 50% of atoms held. It has narrow (0001) terraces, between steps of both close-packed sorts. In rev-vdW-DF2's tests of this slab with Cl, CO and an adatom, a finer k-mesh than the energies' moved an energy of adsorption by up to 0.01 eV (0.6%), a wider cell (where the site was the same) by 0.01 eV (0.6%), and more held layers by 0.13 eV (7.0%), where the percentages are of those energies' mean size.", "method": "Plane-wave PAW DFT. rev-vdW-DF2 made the structures and vibrations, from starts that learned potentials proposed, and r²SCAN+rVV10, optB88-vdW and RPBE are single points on those structures. optB88-vdW is close kin to rev-vdW-DF2, so their agreement shows little, and RPBE has no dispersion, so it binds large fragments too weakly. A star marks what is adsorbed. Each fragment is alone in its cell on a clean face, where a film that grows is crowded and rough. Energies are electronic, with no zero-point energy unless they say so. The slab is Ru80, with its lowest 40 atoms held, in a cell of 1.35 nm² by 25 Å, with a dipole correction. Its k-mesh is 2×2 shifted for structures and 3×3 for energies, which are extrapolated from a Gaussian smearing of 0.2 eV. Each energy had a search for lower electronic states. rev-vdW-DF2's also tested for a magnet, and the other methods have spin only where it found one. Free molecules and solids were relaxed in rev-vdW-DF2 too, in cells and meshes of their own, and each method has one cutoff for them and the slab. Atoms count as bonded within 1.22 times the sum of their covalent radii plus 0.1 Å, and hollows of different stacking aren't told apart. Wavenumbers are with the slab held still, so by the reduced mass the stretch of a bond to one of its atoms is too low, by up to about half where that atom is much the lighter.", "search": "The learned potential PET-MAD relaxed 112 starts, which were made by docking it at random sites. It then tried 96 changes to the lowest. Another learned potential relaxed 144 more starts. DFT relaxed 4 of the proposed structures.", "known_errors": ["Against 9 binding energies of H, O and small molecules on Ru, Rh and Ir, derived from measurements, the mean absolute error was 0.33 eV (29% of the mean size) in rev-vdW-DF2, 0.49 (43%) in r²SCAN+rVV10, 0.33 (29%) in optB88-vdW and 0.29 (25%) in RPBE. In rev-vdW-DF2, all of them were too strong. RPBE's error is mostly that of NH₃ and two alkanes, which it binds too weakly or not at all. In rev-vdW-DF2, 7 differences between them of over 0.2 eV (0.61 on average) were 25% off, and 100% had the right sign. So rev-vdW-DF2 missed our pass mark (0.2 eV and 25%, with differences under 50% off and 85% right in sign). Trends between faces are barely tested. No measured case had a halogen, a precursor or a large ligand, or was on Mo or a compound.", "In all 26 whole reactions that were checked against tabulated enthalpies (of metal halides, carbonyls and RuO₄), all four methods put the way from the gaseous precursor to the film too far uphill, by a mean 1.6 to 1.9 eV a molecule (47% to 57% of the mean size). Their spread doesn't show this error, and how it's shared among the steps is unknown.", "A random 75 early fragments were searched again, about three times as hard and from another seed. In rev-vdW-DF2 that found a state over 0.1 eV lower (3% of a mean formation energy) in 6 of them, by at most 0.8 eV. The larger ones among them had had about 50 to 65 starts on PET-MAD, where later ones have 112."], "first_starts_that_became_something_else_on_PET-MAD": {"Ru(Me-amd)* + CO*": 1}, "formation_energy_eV": {"reaction": "Ru(solid) + 5 CH4(g) + 2 NH3(g) + H2O(g) → Ru(Me-amd)(CO)* + 9.5 H2(g)", "rev-vdW-DF2": 3.26, "r²SCAN+rVV10": 3.72, "optB88-vdW": 3.06, "RPBE": 5.76, "range": "2.70 eV, 68% of their mean size (0.66 eV without RPBE)", "signs": "agree"}, "in_rev-vdW-DF2": {"bonded": "Ru to 5 Ru; N to 1 Ru (×2); C to 1 Ru", "bonds_to_the_slab_Å": {"Ru1–Ru(s)": [2.45, 2.51, 2.59, 2.6, 2.65], "N6–Ru(s)": [2.19], "N12–Ru(s)": [2.1], "C17–Ru(s)": [2.07]}, "own_bonds_Å": {"Ru1–N6": 2.17, "C2–N6": 1.48, "N6–C7": 1.39, "C7–C8": 1.5, "C7–N12": 1.31, "N12–C13": 1.46, "Ru1–C17": 2.03, "C17–O18": 1.19}, "bader_charge_e": -0.48, "bader_charges_e": {"Ru1": 0.3, "C2": 0.31, "N6": -1.06, "C7": 0.98, "C8": 0.02, "N12": -1.12, "C13": 0.33, "C17": 0.67, "O18": -1.11}, "work_function_eV": {"clean": 4.87, "with_it": 4.06}, "d_band_centre_of_the_bonded_atoms_when_clean_eV": -1.45, "largest_move_of_a_slab_atom_Å": 0.15, "wavenumbers_cm-1": "36 46 72 87 94 115 135 138 156 194 204 221 235 254 266 318 339 353 383 399 412 515 534 603 796 935 1001 1012 1071 1085 1101 1129 1133 1287 1351 1375 1397 1405 1410 1422 1435 1438 1457 1522 1730 2886 2908 2937 2955 2969 2987 3011 3018 3075", "poses_and_their_eV_above_it_on_the_structures_mesh": [["Ru to 5 Ru; N to 1 Ru (×2); C to 1 Ru", 0.0], ["Ru to 5 Ru; N to 1 Ru (×2); C to 1 Ru", 0.06], ["Ru to 5 Ru; N to 1 Ru (×2); C to 2 Ru; O to 1 Ru", 0.22], ["Ru to 5 Ru; N to 1 Ru (×2); C to 1 Ru (×2)", 0.35]], "structure_Å": "Ru1 0.00 0.00 0.52; C2 1.14 -1.82 2.71; H3 0.55 -1.54 3.59; H4 0.53 -2.47 2.07; H5 2.02 -2.41 3.04; N6 1.53 -0.63 1.93; C7 2.26 0.35 2.57; C8 2.86 0.04 3.91; H9 2.09 -0.02 4.69; H10 3.35 -0.95 3.87; H11 3.61 0.78 4.21; N12 2.42 1.50 1.96; C13 3.13 2.60 2.61; H14 2.90 2.67 3.69; H15 2.83 3.55 2.14; H16 4.22 2.51 2.47; C17 -1.81 -0.26 1.39; O18 -2.30 -0.37 2.47; Ru(s) -0.24 1.49 -1.49; Ru(s) 0.07 -1.36 -1.52; Ru(s) -2.33 -0.18 -0.61; Ru(s) 1.99 1.65 -0.09; Ru(s) 2.28 -1.07 -0.09"}, "run_times": ["a search for a fragment's poses with the learned potential PET-MAD (98 atoms): 1,266 s on 16 vCPUs (AMD EPYC).", "relaxations with a learned potential, and not DFT (98 atoms): 54 s on one shared H100.", "rev-vdW-DF2 relaxation of a slab, 5 runs (80 to 98 atoms): 45 to 1,403 s each on 16 vCPUs (AMD EPYC, Intel Xeon).", "rev-vdW-DF2 single point on a slab, with a search for lower electronic states, 3 runs (80 to 98 atoms): 31 to 427 s each on 16 vCPUs (AMD EPYC).", "r²SCAN+rVV10 single point on a slab, with a search for lower electronic states, 2 runs (80 to 98 atoms): 170 to 461 s each on 16 vCPUs (AMD EPYC, Intel Xeon).", "optB88-vdW single point on a slab, with a search for lower electronic states, 2 runs (80 to 98 atoms): 45 to 140 s each on 16 vCPUs (AMD EPYC, Intel Xeon).", "RPBE single point on a slab, with a search for lower electronic states, 2 runs (80 to 98 atoms): 39 to 193 s each on 16 vCPUs (AMD EPYC, Intel Xeon).", "rev-vdW-DF2 force constants of an adsorbate by finite differences in the DFT code, 3 runs (98 atoms): 1,030 to 1,814 s each on 16 vCPUs (AMD EPYC, Intel Xeon)."]}